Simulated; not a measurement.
{"formula": "W3MoS8", "space_group": "P-6m2", "property": "shifts of the vibrations at Γ with pressure", "method": {"name": "harmonic modes at Γ, from force constants by displacements in r²SCAN+rVV10, in cells with 2% less and more volume, with the shape and atoms relaxed", "program": "The DFT code, with our own scripts for the modes and their slopes", "known_error": "In our tests on 14 insulators without moments, half of 62 measured slopes, all under 10 cm⁻¹ per GPa, were met within 0.4, and nine in ten within 1.1."}, "notes": ["A Grüneisen parameter is −d ln ν/d ln V, and a slope is that times the frequency over the bulk modulus, both at zero pressure and 0 K.", "Under 50 cm⁻¹ neither a Grüneisen parameter nor a slope counts as a value, since a small error in the forces can change them much.", "In our tests, two codes' Grüneisen parameters differed by up to 0.15 for lines above 170 cm⁻¹, and mostly by up to 0.4 for those from 90 to 150, and none under 90 was compared. For a line near 90 cm⁻¹ that pressure softens fast, they were −5.9 and −4.4.", "Polar modes are taken at their transverse frequencies.", "The values leave out spin–orbit coupling."], "caution": "Some of these results are doubtful; see the notes after them.", "values": {"highest_mode_slope_cm-1_per_GPa": 2.6, "highest_mode_gruneisen_parameter": 0.23, "least_gruneisen_parameter_of_modes_from_50_cm-1": 0.19, "modes": [{"frequency_cm-1": 18, "symmetry": "E″", "allowed_in": "Raman", "gruneisen_parameter": null, "slope_cm-1_per_GPa": null, "kinetic_energy_and_motion": "W 74%, S 26%"}, {"frequency_cm-1": 19, "symmetry": "E′", "allowed_in": "Raman and infrared", "gruneisen_parameter": null, "slope_cm-1_per_GPa": null, "kinetic_energy_and_motion": "W 49%, S 30%, Mo 20%"}, {"frequency_cm-1": 27, "symmetry": "E′", "allowed_in": "Raman and infrared", "gruneisen_parameter": null, "slope_cm-1_per_GPa": null, "kinetic_energy_and_motion": "W 39%, S 32%, Mo 29%"}, {"frequency_cm-1": 31, "symmetry": "A1′", "allowed_in": "Raman", "gruneisen_parameter": null, "slope_cm-1_per_GPa": null, "kinetic_energy_and_motion": "W 75%, S 25%"}, {"frequency_cm-1": 34, "symmetry": "A2″", "allowed_in": "infrared", "gruneisen_parameter": null, "slope_cm-1_per_GPa": null, "kinetic_energy_and_motion": "W 50%, S 30%, Mo 20%"}, {"frequency_cm-1": 47, "symmetry": "A2″", "allowed_in": "infrared", "gruneisen_parameter": null, "slope_cm-1_per_GPa": null, "kinetic_energy_and_motion": "W 38%, S 32%, Mo 30%"}, {"frequency_cm-1": 286, "symmetry": "E″", "allowed_in": "Raman", "gruneisen_parameter": 0.25, "slope_cm-1_per_GPa": 1.8, "kinetic_energy_and_motion": "S 100%; stretches Mo–S"}, {"frequency_cm-1": 296, "symmetry": "E″", "allowed_in": "Raman", "gruneisen_parameter": 0.2, "slope_cm-1_per_GPa": 1.4, "kinetic_energy_and_motion": "S 100%; stretches W–S"}, {"frequency_cm-1": 297, "symmetry": "E′", "allowed_in": "Raman and infrared", "gruneisen_parameter": 0.23, "slope_cm-1_per_GPa": 1.7, "kinetic_energy_and_motion": "S 100%; stretches W–S"}, {"frequency_cm-1": 298, "symmetry": "E″", "allowed_in": "Raman", "gruneisen_parameter": 0.27, "slope_cm-1_per_GPa": 2.0, "kinetic_energy_and_motion": "S 100%; stretches W–S"}, {"frequency_cm-1": 356, "symmetry": "E′", "allowed_in": "Raman and infrared", "gruneisen_parameter": 0.2, "slope_cm-1_per_GPa": 1.7, "kinetic_energy_and_motion": "S 74%, W 26%; stretches W–S"}, {"frequency_cm-1": 356, "symmetry": "E″", "allowed_in": "Raman", "gruneisen_parameter": 0.2, "slope_cm-1_per_GPa": 1.7, "kinetic_energy_and_motion": "S 74%, W 26%; stretches W–S"}, {"frequency_cm-1": 356, "symmetry": "E′", "allowed_in": "Raman and infrared", "gruneisen_parameter": 0.2, "slope_cm-1_per_GPa": 1.8, "kinetic_energy_and_motion": "S 74%, W 26%; stretches W–S"}, {"frequency_cm-1": 384, "symmetry": "E′", "allowed_in": "Raman and infrared", "gruneisen_parameter": 0.21, "slope_cm-1_per_GPa": 1.9, "kinetic_energy_and_motion": "S 60%, Mo 40%; stretches Mo–S"}, {"frequency_cm-1": 412, "symmetry": "A1′", "allowed_in": "Raman", "gruneisen_parameter": 0.24, "slope_cm-1_per_GPa": 2.4, "kinetic_energy_and_motion": "S 100%; stretches Mo–S"}, {"frequency_cm-1": 422, "symmetry": "A1′", "allowed_in": "Raman", "gruneisen_parameter": 0.19, "slope_cm-1_per_GPa": 1.9, "kinetic_energy_and_motion": "S 100%; stretches W–S"}, {"frequency_cm-1": 423, "symmetry": "A2″", "allowed_in": "infrared", "gruneisen_parameter": 0.24, "slope_cm-1_per_GPa": 2.5, "kinetic_energy_and_motion": "S 100%; stretches W–S"}, {"frequency_cm-1": 426, "symmetry": "A1′", "allowed_in": "Raman", "gruneisen_parameter": 0.35, "slope_cm-1_per_GPa": 3.6, "kinetic_energy_and_motion": "S 100%; stretches W–S"}, {"frequency_cm-1": 438, "symmetry": "A2″", "allowed_in": "infrared", "gruneisen_parameter": 0.19, "slope_cm-1_per_GPa": 2.1, "kinetic_energy_and_motion": "S 74%, W 26%; stretches W–S"}, {"frequency_cm-1": 440, "symmetry": "A1′", "allowed_in": "Raman", "gruneisen_parameter": 0.27, "slope_cm-1_per_GPa": 2.9, "kinetic_energy_and_motion": "S 75%, W 25%; stretches W–S"}, {"frequency_cm-1": 442, "symmetry": "A2″", "allowed_in": "infrared", "gruneisen_parameter": 0.31, "slope_cm-1_per_GPa": 3.3, "kinetic_energy_and_motion": "S 75%, W 25%; stretches W–S"}, {"frequency_cm-1": 473, "symmetry": "A2″", "allowed_in": "infrared", "gruneisen_parameter": 0.23, "slope_cm-1_per_GPa": 2.6, "kinetic_energy_and_motion": "S 61%, Mo 39%; stretches Mo–S"}], "bulk_modulus_GPa": 41, "percent_change_of_axes_for_1_percent_of_volume": {"a": 0.1, "c": 0.8}}, "structure": {"cell": {"a": 3.171, "c": 24.954}, "sites": [["W", "1a", 0, 0, 0], ["W", "2h", "1/3", "2/3", 0.2503], ["Mo", "1b", 0, 0, 0.5], ["S", "2g", 0, 0, 0.1876], ["S", "2g", 0, 0, 0.3129], ["S", "2h", "1/3", "2/3", 0.0626], ["S", "2h", "1/3", "2/3", 0.4376]], "relaxed_in": "r²SCAN+rVV10", "starting_structure": "a calculated one from the Alexandria database"}, "ground_state": {"method": "r²SCAN+rVV10", "program": "dft", "energy_above_hull_meV_per_atom": 0, "magnetic_order": "none"}, "notes_on_the_results": {"notes": ["The lowest frequency is too near zero to tell whether the crystal would distort, since for such a vibration a real one under 20 cm⁻¹ can't be told from an imaginary one.", "In its harmonic spectrum, by frozen waves, a mode at Γ or on the zone's boundary is too soft, beside the calculation's noise, to be sure of its frequency or that it's real.", "The remaining notes are on the crystal's structure and ground state.", "The crystal's relaxation began in space group P3m1 with 12 atoms in the primitive cell, and ended within 0.03 Å of the higher symmetry of space group P-6m2.", "At its size, the gap in r²SCAN+rVV10 is typically 20 to 40% too narrow, by our tests, and can be under half the real one."]}, "run_times": {"this_property": ["r²SCAN+rVV10 relaxation in a fixed cell, 5 runs (12 atoms, 288 k-points): from 9 s (1 step) to 20 s (4 steps) on 16 vCPUs (AMD EPYC), summing to 69 s.", "r²SCAN+rVV10 finite-difference Γ-point phonons with their ground state, 3 runs (12 atoms, 162 k-points): 77 to 84 s each on 16 vCPUs (AMD EPYC), summing to 4.0 min.", "Together these used 82 vCPU-minutes."]}}